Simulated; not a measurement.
{"material": "amorphous SiO₂/largely crystalline HfO₂ with an oxide layer of Th, at 10.9×10¹⁴ cations/cm²", "family": "thinner and thicker dipole layers between amorphous silica and largely crystalline hafnia", "design": {"dopant": "Th", "codopant": null, "share": 50, "cations": 12}, "added_cations_1e14_per_cm2": {"Th": 10.88}, "method": "Learned potentials made this structure. NEP89 quenched the two films, and PET-MAD relaxed them, and then, with every mass set to 25 u, melted the middle of the stack at 5000 K, held it at 3200 K for 4.5 ps, cooled it to 1400 K in 9 ps and then to 100 K, and relaxed it. r²SCAN at 500 eV (PAW, Γ point, dipole correction) then relaxed it for up to 12 steps, towards 0.12 eV/Å. Atoms tagged 0 stayed where the potentials put them, and those tagged 2 moved as one body. The undoped stacks' and crystalline oxides' values were calculated beforehand in the DFT code, with the same PAW files. A threshold shift is the vacuum step of a blank, which is the same stack with a layer of HfO₂, less this stack's. The blank's layer has as many cations as this one. What HSE06 adds to the blank is taken from a blank with eight. No cell was tested for whether bonds still join the silica to the hafnia.", "check_against_measurements": "At this dose the method failed its check. With La, Al and Y, mean shifts from the blank were 0.37 V off, where predicting no shift gives 0.29, though the three came out in the measured order. From the stack with no layer, which wasn't the check's zero, they were 0.20 V off. The measured values were interpolated or scaled from other doses, and the other elements and quantities are unchecked at this one. No measured shift was compared for Th.", "limits": "There is no silicon channel, gate metal or fixed charge, and the layer was put at the interface by hand. The potentials have no explicit long-range electrostatics. PET-MAD's energies favour large dipoles more than r²SCAN's do, so it probably exaggerates differences between layers. The slab's free faces can set its gap. The melt's height is fixed by an assumed volume for each oxide, which the added thickness mostly repeats.", "note": "This is one small glass. Its step scatters from glass to glass by 0.6 to 1.2 V, depending on the layer, so only the mean of many is a prediction. A state's shares are as the DFT code divides it among the atoms, and another division would give other shares.", "zero_of_the_shifts": "The blank only adds HfO₂ to HfO₂, which should shift nothing, yet its vacuum step lies 0.41 ± 0.05 V from that of the stack with no layer, for an unknown cause. So the zero of these shifts is unsure by about that much, and those from the blank were mostly more negative than the measured ones.", "threshold_shift_of_all_cells_V": {"mean": -0.515, "standard_error": 0.069, "cells": 127, "mean_from_the_stack_with_no_layer": -0.105}, "r2SCAN": {"vacuum_step_hafnia_less_silica_eV": -1.382, "slab_gap_eV": 4.131, "highest_filled_state_shares": {"O": 0.92, "Si": 0.01, "Hf": 0.0, "Th": 0.07}, "lowest_empty_state_shares": {"O": 0.39, "Si": 0.0, "Hf": 0.61, "Th": 0.0}, "threshold_shift_V": -0.492, "largest_force_left_eV_per_angstrom": 0.874, "dopants": {"Th": {"effective_coordination_number": 5.89, "oxygen_bond_angstrom": 2.342, "share_of_its_oxygens_on_Si": 0.29, "share_of_its_oxygens_on_Hf": 0.56}}, "Si_O_Si_bridges": 41, "oxygens_on_one_Si": 14, "O_O_bonds": 0}, "structure_from_the_learned_potentials": {"cell_angstrom": [10.5, 10.5, 31.0], "elements": "O O O O Si O O Si O Si O Si O O O O O Si Si O O Si Si Si O Si O O O Si O O O Si Si O O O Si O Si O O Si O Si O O Si O O O O O Si O O O O O O Si O Si Si O O O Si O O Si O O Hf O O O O O Hf O Hf Hf O O O Hf Hf O Hf Hf O O Hf Hf O O O O O O O O O Hf O O Hf Hf O O O O O O O Hf O O O Hf Hf Hf O Hf Hf O O O Hf O O O Hf O O O Hf O Hf O Hf O Th Th O O O O Th Th O O Th O O O Th O O Th O O Th Th Th O O O O O O O O Th Th O O O", "tags": "111010101100111010101010011111110101000001110000000000011001110011110001112212122212112122222111111122121221212212112121112111222212211221112122111111111111111111111111111111111111", "positions_angstrom": [[2.976, 5.998, 11.5], [7.666, 8.055, 9.792], [10.344, 4.046, 9.612], [5.884, 2.443, 5.487], [1.733, 5.092, 12.005], [0.564, 1.267, 5.402], [6.525, 1.412, 12.514], [8.22, 1.629, 8.287], [8.94, 6.059, 9.315], [4.012, 5.404, 10.371], [4.979, 0.571, 7.253], [3.121, 4.092, 7.67], [6.742, 7.365, 12.344], [0.458, 9.12, 9.78], [3.621, 10.065, 17.234], [8.508, 2.124, 5.248], [7.423, 9.864, 11.413], [9.2, 8.319, 5.865], [1.427, 8.114, 8.993], [8.0, 7.351, 5.259], [5.635, 0.693, 10.004], [5.835, 0.018, 8.506], [7.709, 8.238, 11.423], [1.862, 1.843, 8.765], [3.276, 1.653, 5.619], [4.384, 7.823, 9.017], [8.59, 2.012, 9.813], [3.236, 4.97, 9.018], [7.645, 2.889, 14.849], [7.357, 4.128, 15.887], [1.692, 4.968, 13.604], [0.992, 6.549, 9.226], [7.012, 6.582, 7.536], [10.364, 5.642, 9.907], [3.934, 6.487, 6.157], [2.952, 8.344, 9.554], [9.583, 1.3, 7.484], [5.411, 6.386, 5.463], [4.66, 1.943, 6.437], [0.157, 7.94, 5.215], [6.974, 6.236, 5.934], [6.976, 9.342, 14.826], [3.141, 1.989, 9.731], [1.862, 5.542, 15.123], [1.915, 0.639, 7.673], [9.534, 1.0, 5.881], [1.792, 3.168, 7.802], [2.84, 7.321, 5.298], [8.152, 7.243, 8.496], [7.395, 0.229, 8.099], [2.162, 9.77, 5.412], [4.149, 7.168, 7.599], [7.429, 4.682, 5.616], [3.195, 5.057, 6.382], [1.643, 8.293, 5.795], [3.79, 1.747, 12.26], [4.972, 6.656, 10.014], [9.048, 9.944, 5.614], [7.467, 2.858, 7.529], [0.274, 5.633, 11.512], [4.568, 3.984, 10.95], [5.992, 0.216, 11.546], [4.41, 3.12, 7.526], [1.981, 0.748, 6.028], [3.44, 2.78, 11.13], [0.61, 1.597, 9.788], [5.45, 8.987, 8.761], [2.03, 3.59, 11.456], [7.337, 3.072, 5.921], [9.196, 7.953, 7.468], [1.437, 8.235, 7.392], [9.994, 2.685, 10.359], [3.955, 3.471, 22.027], [4.118, 0.661, 21.575], [2.211, 0.576, 25.357], [0.458, 6.975, 25.781], [0.528, 5.82, 18.129], [2.214, 9.823, 23.772], [2.058, 0.953, 20.076], [5.712, 9.83, 23.769], [9.21, 0.577, 25.355], [5.711, 7.303, 23.97], [9.176, 10.055, 21.577], [5.711, 0.58, 25.353], [5.768, 8.762, 20.026], [9.283, 3.43, 20.089], [5.711, 2.053, 23.963], [9.083, 6.326, 17.458], [7.462, 8.417, 24.253], [7.462, 4.534, 25.726], [5.711, 5.829, 25.358], [0.463, 3.162, 24.255], [3.962, 4.534, 25.729], [0.427, 3.394, 22.154], [1.548, 4.066, 17.928], [0.421, 2.163, 20.457], [1.02, 6.935, 15.161], [0.811, 8.79, 18.168], [1.068, 9.741, 12.84], [5.809, 3.503, 20.015], [0.461, 4.532, 25.726], [9.212, 7.298, 23.96], [9.549, 0.775, 19.79], [7.464, 6.977, 25.78], [7.462, 8.688, 22.099], [7.462, 3.167, 24.252], [2.211, 7.295, 23.967], [9.061, 6.11, 19.813], [3.96, 8.415, 24.257], [9.154, 4.768, 21.592], [7.462, 9.785, 25.728], [0.46, 9.782, 25.723], [0.51, 5.877, 21.628], [2.211, 2.046, 23.965], [0.671, 2.332, 18.267], [3.416, 6.868, 18.59], [3.959, 6.975, 25.785], [5.796, 4.695, 21.639], [9.212, 2.048, 23.965], [8.817, 4.869, 16.128], [1.899, 3.754, 20.038], [2.162, 4.733, 21.779], [3.961, 3.166, 24.254], [4.111, 7.543, 20.391], [5.191, 7.772, 16.585], [2.224, 10.136, 21.671], [2.211, 5.826, 25.358], [5.711, 4.581, 23.771], [3.961, 1.726, 25.781], [3.963, 9.784, 25.73], [7.186, 0.954, 14.274], [7.46, 1.727, 25.778], [9.209, 9.826, 23.77], [2.441, 8.72, 20.275], [5.78, 10.013, 21.68], [9.212, 4.575, 23.769], [0.461, 1.724, 25.784], [5.656, 6.128, 20.049], [7.435, 7.326, 20.262], [4.089, 8.674, 22.168], [9.211, 5.828, 25.352], [7.449, 3.518, 22.122], [0.462, 8.412, 24.252], [2.214, 4.574, 23.773], [3.917, 2.24, 19.84], [3.319, 0.287, 13.88], [3.303, 5.901, 15.758], [4.967, 9.785, 12.393], [1.196, 4.271, 15.914], [7.87, 0.476, 17.581], [10.238, 0.189, 17.555], [10.399, 2.714, 14.349], [5.545, 0.996, 18.945], [9.968, 2.413, 11.932], [10.077, 8.65, 14.448], [0.394, 0.714, 21.933], [3.646, 6.016, 21.577], [3.658, 8.623, 14.566], [5.172, 5.595, 17.588], [7.382, 0.681, 21.254], [0.424, 8.728, 22.03], [5.632, 7.644, 14.286], [9.209, 8.262, 12.091], [7.475, 5.992, 21.797], [0.511, 7.501, 19.99], [2.602, 8.213, 16.709], [10.107, 10.321, 11.424], [1.761, 1.802, 14.292], [6.808, 3.668, 17.367], [9.12, 0.356, 13.73], [6.309, 5.338, 15.454], [0.979, 9.738, 15.681], [7.275, 6.796, 18.167], [5.349, 0.824, 15.228], [3.536, 3.86, 17.971], [7.536, 2.081, 19.266], [5.797, 10.027, 17.107], [9.016, 8.712, 20.032], [9.838, 1.672, 16.039], [9.214, 7.982, 16.421]]}, "structure_after_r2SCAN": {"cell_angstrom": [10.5, 10.5, 31.0], "elements": "O O O O Si O O Si O Si O Si O O O O O Si Si O O Si Si Si O Si O O O Si O O O Si Si O O O Si O Si O O Si O Si O O Si O O O O O Si O O O O O O Si O Si Si O O O Si O O Si O O Hf O O O O O Hf O Hf Hf O O O Hf Hf O Hf Hf O O Hf Hf O O O O O O O O O Hf O O Hf Hf O O O O O O O Hf O O O Hf Hf Hf O Hf Hf O O O Hf O O O Hf O O O Hf O Hf O Hf O Th Th O O O O Th Th O O Th O O O Th O O Th O O Th Th Th O O O O O O O O Th Th O O O", "tags": "111010101100111010101010011111110101000001110000000000011001110011110001112212122212112122222111111122121221212212112121112111222212211221112122111111111111111111111111111111111111", "positions_angstrom": [[2.959, 6.004, 11.481], [7.612, 8.086, 9.73], [10.319, 4.074, 9.483], [5.884, 2.443, 5.487], [1.699, 5.1, 11.966], [0.564, 1.267, 5.402], [6.414, 1.357, 12.565], [8.22, 1.629, 8.287], [8.925, 6.088, 9.335], [4.002, 5.389, 10.371], [4.979, 0.571, 7.253], [3.121, 4.092, 7.67], [6.645, 7.286, 12.226], [0.404, 9.057, 9.727], [3.347, 10.081, 17.081], [8.508, 2.124, 5.248], [7.278, 9.805, 11.355], [9.2, 8.319, 5.865], [1.424, 8.083, 8.982], [8.0, 7.351, 5.259], [5.594, 0.696, 10.002], [5.835, 0.018, 8.506], [7.611, 8.194, 11.358], [1.862, 1.843, 8.765], [3.276, 1.653, 5.619], [4.371, 7.813, 9.022], [8.601, 2.026, 9.807], [3.243, 4.964, 9.011], [7.49, 3.035, 14.781], [7.034, 4.261, 15.758], [1.651, 5.011, 13.552], [1.008, 6.509, 9.144], [7.012, 6.582, 7.536], [10.366, 5.653, 9.854], [3.934, 6.487, 6.157], [2.936, 8.326, 9.563], [9.583, 1.3, 7.484], [5.411, 6.386, 5.463], [4.66, 1.943, 6.437], [0.157, 7.94, 5.215], [6.974, 6.236, 5.934], [7.236, 9.257, 14.363], [3.136, 1.975, 9.729], [1.33, 5.588, 15.014], [1.915, 0.639, 7.673], [9.534, 1.0, 5.881], [1.792, 3.168, 7.802], [2.84, 7.321, 5.298], [8.152, 7.243, 8.496], [7.395, 0.229, 8.099], [2.162, 9.77, 5.412], [4.149, 7.168, 7.599], [7.429, 4.682, 5.616], [3.195, 5.057, 6.382], [1.643, 8.293, 5.795], [3.649, 1.732, 12.274], [4.963, 6.644, 10.008], [9.048, 9.944, 5.614], [7.467, 2.858, 7.529], [0.26, 5.651, 11.442], [4.552, 3.968, 10.962], [5.897, 0.208, 11.562], [4.41, 3.12, 7.526], [1.981, 0.748, 6.028], [3.406, 2.783, 11.128], [0.593, 1.649, 9.776], [5.415, 8.994, 8.752], [2.006, 3.618, 11.384], [7.337, 3.072, 5.921], [9.196, 7.953, 7.468], [1.437, 8.235, 7.392], [9.997, 2.771, 10.326], [3.576, 3.92, 21.825], [3.738, 0.92, 21.485], [1.854, 0.793, 25.212], [0.102, 7.191, 25.637], [0.176, 5.953, 17.997], [1.858, 10.039, 23.628], [1.694, 1.232, 19.923], [5.355, 10.047, 23.625], [8.853, 0.794, 25.21], [5.354, 7.52, 23.826], [8.816, 10.241, 21.426], [5.354, 0.796, 25.209], [5.456, 9.027, 19.813], [8.887, 3.604, 19.896], [5.354, 2.27, 23.819], [8.7, 6.578, 17.465], [7.105, 8.633, 24.108], [7.105, 4.751, 25.582], [5.354, 6.046, 25.213], [0.106, 3.379, 24.11], [3.606, 4.75, 25.585], [0.043, 3.529, 21.982], [1.142, 4.201, 17.666], [0.016, 2.336, 20.221], [0.492, 6.966, 14.946], [0.507, 8.82, 18.099], [0.996, 9.953, 12.626], [5.458, 3.74, 19.816], [0.104, 4.749, 25.582], [8.855, 7.515, 23.816], [9.167, 0.927, 19.637], [7.107, 7.193, 25.635], [7.068, 8.875, 21.958], [7.105, 3.383, 24.108], [1.854, 7.512, 23.822], [8.697, 6.298, 19.681], [3.603, 8.631, 24.112], [8.779, 4.92, 21.436], [7.105, 10.001, 25.583], [0.103, 9.999, 25.579], [-0.05, 6.031, 21.671], [1.854, 2.262, 23.821], [0.175, 2.467, 17.933], [3.352, 7.241, 18.287], [3.602, 7.192, 25.64], [5.524, 4.812, 21.516], [8.856, 2.265, 23.821], [8.326, 5.234, 16.088], [1.431, 3.926, 19.811], [1.65, 4.863, 21.605], [3.604, 3.382, 24.11], [3.701, 7.858, 20.164], [4.958, 7.809, 16.211], [1.845, 10.419, 21.524], [1.854, 6.042, 25.214], [5.354, 4.798, 23.627], [3.604, 1.942, 25.636], [3.606, 10.0, 25.586], [7.116, 0.882, 14.363], [7.103, 1.944, 25.634], [8.852, 10.043, 23.625], [2.094, 9.107, 20.078], [5.397, 10.268, 21.515], [8.855, 4.792, 23.624], [0.104, 1.94, 25.64], [5.158, 6.404, 20.279], [7.07, 7.515, 20.216], [3.792, 8.832, 22.014], [8.854, 6.045, 25.208], [7.111, 3.634, 21.986], [0.105, 8.628, 24.108], [1.857, 4.791, 23.629], [3.526, 2.486, 19.652], [2.797, 0.268, 13.76], [2.617, 5.876, 15.95], [4.863, 9.723, 12.364], [0.533, 4.315, 15.686], [7.431, 0.489, 17.684], [9.734, 0.022, 17.495], [10.017, 2.532, 14.284], [5.151, 1.133, 18.962], [9.939, 2.658, 11.894], [9.634, 8.831, 14.343], [0.009, 0.93, 21.762], [2.318, 6.55, 20.831], [3.216, 8.648, 14.341], [4.798, 5.706, 17.337], [7.047, 0.866, 21.171], [0.109, 8.936, 21.915], [5.34, 7.996, 13.962], [9.121, 8.231, 11.996], [7.165, 6.144, 21.709], [0.278, 7.593, 20.004], [2.202, 8.296, 16.518], [9.895, 10.345, 11.219], [1.446, 1.848, 14.453], [6.521, 3.753, 17.241], [9.042, 0.436, 13.201], [5.83, 5.281, 15.293], [0.696, 9.78, 15.571], [6.795, 6.978, 18.152], [5.428, 0.453, 15.292], [3.154, 3.956, 17.836], [7.152, 2.252, 19.134], [5.475, 9.885, 17.34], [8.704, 8.859, 19.926], [8.959, 0.929, 15.552], [8.865, 8.298, 16.522]]}, "run_times": ["melt and quench of 2 cells with the learned potential PET-MAD, 64 runs (180 atoms): 2,198 to 5,347 s each on 4 vCPUs (AMD EPYC, Intel Xeon).", "r²SCAN relaxation, 127 runs (180 atoms): 214 to 1,680 s each on 16 vCPUs (AMD EPYC, Intel Xeon).", "HSE06 single point, 4 runs (180 atoms): 546 to 1,137 s each on 16 vCPUs (AMD EPYC, Intel Xeon)."]}